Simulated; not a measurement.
{"formula": "Sc2PdAl6", "space_group": "P-3m1", "property": "orbital make-up of the electronic states", "method": {"name": "r²SCAN, with Löwdin's projections of the states", "program": "our DFT code", "known_error": "In our tests on 61 crystals, our DFT code and VASP agreed within 0.05 eV on a centre and 1 point on a share nine times in ten, but another choice of orbitals often changes a share by 10 to 60% of itself, and typically moves a centre by 0.1 eV, or by 0.3 for an early metal's d and 0.7 for a metal's p."}, "notes": ["Our DFT code projects the states on free atoms' orbitals, made orthogonal by Löwdin's method, and our own script averages over energy, so counts and shares are approximate.", "A shell's centre is the mean energy of the middle 80% of its filled states, over all its element's atoms, and its marks are the means around their 10% and 90% points. Its count includes its share of the bonds, so a formally empty shell has one too.", "Energies are from the Fermi level, and states are counted down to −12 eV, or −17 for Sc 3d and Al 3p. A shell may have gaps between its marks, so its centre is a mean and needn't be a level. Weight in a distant band can pull a mark far out, and the centre too.", "Densities of states are of both spins, and are converged to about 5%, except beside narrow peaks and in dips. Those at the Fermi level are averaged over about 0.1 eV, so beside a steep edge they take in its tail.", "The rest of the states lies in shells that aren't named, such as most elements' outer s, or in no orbital, as between the atoms. Most metals' empty p shells aren't projected on, so their neighbours' counts and shares take in part of that weight.", "The d shell of Sc is wide enough to take in part of the neighbours' states, so its weight in the filled states and at the Fermi level can be too high."], "structure": {"cell": {"a": 5.596, "c": 5.829}, "sites": [["Sc", "2d", "1/3", "2/3", 0.1236], ["Pd", "1a", 0, 0, 0], ["Al", "6i", 0.173, 0.827, 0.6816]], "relaxed_in": "r²SCAN", "starting_structure": "a calculated one from the Alexandria database"}, "values": {"filled_shells": {"Sc 3d": {"electrons_per_atom": 1.9, "centre_eV": -1.54, "lower_mark_eV": -4.9, "upper_mark_eV": -0.2}, "Pd 4d": {"electrons_per_atom": 9.3, "centre_eV": -4.23, "lower_mark_eV": -5.5, "upper_mark_eV": -2.5}, "Al 3p": {"electrons_per_atom": 2.3, "centre_eV": -3.43, "lower_mark_eV": -7.5, "upper_mark_eV": -0.7}}, "states_at_the_fermi_level_per_eV_per_atom": 0.46, "mean_states_per_eV_per_atom_in_ranges_from_the_fermi_level": {"−1.5 to 0 eV": 0.49, "−0.3 to 0 eV": 0.49, "0 to 0.3 eV": 0.42, "0 to 1.5 eV": 0.42}, "shares_at_the_fermi_level_percent": {"Sc 3d": 46, "Al 3p": 36, "Pd 4d": 6, "the rest": 12}, "states_at_the_fermi_level_per_eV_per_atom_of_its_element": {"Sc 3d": 0.95, "Pd 4d": 0.24, "Al 3p": 0.25}}, "ground_state": {"method": "r²SCAN", "program": "our DFT code", "energy_above_hull_meV_per_atom": 94, "magnetic_order": "none"}, "notes_on_the_results": {"notes": ["Within 1.5 eV of the Fermi level the density of states, per eV and atom and averaged over about 0.1 eV, is highest (0.64) at the upper end of that range. Within 1.5 eV of the Fermi level it is lowest (0.26) at +0.50 eV."]}, "run_times": {"this_property": ["Our DFT code, r²SCAN single point with density of states (9 atoms, 384 k-points, 2,156-point k-mesh for the density of states): 22 s on 16 vCPUs (Intel Xeon)."]}}